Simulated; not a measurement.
{"formula": "Y2Ir7", "space_group": "R-3m", "property": "relaxed structure and formation energy", "method": {"name": "r²SCAN", "program": "our DFT code", "known_error": "On alloys and other crystals with few anions or none in our tests, it missed measured formation enthalpies by 0.05 eV per atom and volumes by 1.5% on average. Its competing phases and elements may have used any of our builds. Put on one zero, their energies agreed within 0.13 meV per atom in nine of ten, but about one magnetic run in fifty ended in another state."}, "notes": ["A learned potential took the relaxation's first steps, and DFT finished it. No distortion of lower symmetry was looked for, except any that an order of spins or orbitals brings, so the crystal may be unstable against one.", "The values with spin–orbit coupling rest on a further run, with no atom moved. All the others leave it out. In our tests on six compounds, our DFT code and VASP differed by 0.01 eV per atom on average in the coupling's effect on the formation energy.", "The hull is built from a list of measured and predicted phases of these elements, in the same method. Most of those were relaxed by a learned potential and then loosely by DFT, which in a few left the potential's cell as it was.", "In our tests the cohesive energies of 22 transition metals missed by 0.4 eV per atom on average, and a compound carries its elements' errors in proportion.", "The states at the Fermi level are averaged over about 0.1 eV.", "A label such as Y1 counts that element's sites, in the structure's order.", "The formation energy is relative to hcp Y (ferromagnetic in r²SCAN, unlike the real metal; the moments lower that metal by about 40 meV per Y atom) and fcc Ir."], "caution": "Some of these results are doubtful; see the notes after them.", "structure": {"cell": {"a": 5.265, "c": 39.181}, "sites": [["Y", "6c", 0, 0, 0.3529], ["Y", "6c", 0, 0, 0.4509], ["Ir", "3a", 0, 0, 0], ["Ir", "6c", 0, 0, 0.1108], ["Ir", "6c", 0, 0, 0.2224], ["Ir", "9d", 0.5, 0, 0.5], ["Ir", "18h", 0.1666, 0.8334, 0.7232]], "relaxed_in": "r²SCAN", "before_relaxation": {"source": "a guess, made by putting other elements into another crystal's structure, and relaxing or resizing it with learned potentials", "space_group": "R-3m", "cell": {"a": 5.254, "c": 39.232}, "sites": [["Y", "6c", 0, 0, 0.3523], ["Y", "6c", 0, 0, 0.4485], ["Ir", "3a", 0, 0, 0], ["Ir", "6c", 0, 0, 0.1106], ["Ir", "6c", 0, 0, 0.2224], ["Ir", "9d", 0.5, 0, 0.5], ["Ir", "18h", 0.1661, 0.8339, 0.723]]}}, "values": {"formation_energy_eV_per_atom": -0.546, "energy_above_hull_meV_per_atom": 36, "cohesive_energy_eV_per_atom": 7.0, "band_gap_eV": 0.0, "states_at_fermi_level_per_eV_per_atom": 0.8, "unenhanced_sommerfeld_coefficient_mJ_per_K2_per_mol_of_atoms": 1.88, "density_g_per_cm3": 16.14, "volume_Å3_per_atom": 17.42, "magnetic_order": "none", "formation_energy_with_spin_orbit_eV_per_atom": -0.557, "band_gap_with_spin_orbit_eV": 0.0, "states_at_fermi_level_with_spin_orbit_per_eV_per_atom": 0.87, "dimensions_of_bonding": 3, "is_polar": false, "nearest_neighbours_Å": {"Ir–Ir": 2.61, "Y–Ir": 3.01}, "neighbours": {"Y1": "12 Ir (6 at 3.01, 3 at 3.13 and 3 at 3.35 Å) and 4 Y (3 at 3.40 and 1 at 3.84 Å)", "Y2": "18 Ir (6 at 3.05, 6 at 3.26 and 6 at 3.56 Å) and 2 Y at 3.84 and 3.85 Å", "Ir1": "6 Ir at 2.69 Å and 6 Y at 3.13 Å [icosahedron]", "Ir2 and Ir3": "9 Ir (6 at 2.61 to 2.67 and 3 at 3.04 Å) and 3 Y at 3.05 Å", "Ir4": "8 Ir (4 at 2.63, 2 at 2.66 and 2 at 2.67 Å) and 4 Y at 3.26 Å [icosahedron]", "Ir5": "7 Ir at 2.61 to 2.69 Å and 5 Y (2 at 3.01, 1 at 3.35 and 2 at 3.56 Å) [distorted icosahedron]"}, "lowest_mixture_of_other_formulas": [{"formula": "YIr2", "space_group": "Fd-3m", "share_of_atoms": 0.667, "formation_energy_eV_per_atom": -0.872, "structure_is_from": "the Materials Project"}, {"formula": "Ir", "share_of_atoms": 0.333}], "energy_above_that_mixture_meV_per_atom": 36}, "notes_on_the_results": {"notes": ["Another structure of this formula, one built by analogy with a form of La₂Ir₇, in space group P6_3/mmc, lies 1 meV per atom above the crystal, which counts as a tie, and has nearly the same volume.", "The relaxed crystal is itself among the listed phases, one built by analogy with a form of Ce₂Ir₇.", "No lower state came from starting with parallel or opposed spins."]}, "run_times": {"relaxation_and_ground_state": ["The learned potential PET-MAD, first guess at the structure, which DFT may not use (18 atoms): 14 s on 4 vCPUs (AMD EPYC).", "Our DFT code, r²SCAN single point, 2 runs (18 atoms): 18 s (121 k-points, light settings) and 28 s (49 k-points, spin-polarised) on 4 vCPUs (Intel Xeon).", "Our DFT code, r²SCAN single point, 19 runs (18 atoms): from 8 s to 34 s (both of those: 121 k-points, spin-polarised, light settings) on 16 vCPUs (Intel Xeon), summing to 4.5 min.", "Our DFT code, r²SCAN relaxation (18 atoms, 144 k-points, 7 steps): 11 s on 16 vCPUs (Intel Xeon).", "Our DFT code, r²SCAN single point with band energies (18 atoms, 169 k-points, bands at 88 k-points): 16 s on 16 vCPUs (Intel Xeon).", "Our DFT code, r²SCAN single point with density of states (18 atoms, 100 k-points, 800-point k-mesh for the density of states): 26 s on 16 vCPUs (Intel Xeon).", "Our DFT code, r²SCAN+SOC single point with density of states (18 atoms, 100 k-points, 800-point k-mesh for the density of states): 82 s on 16 vCPUs (Intel Xeon).", "Together these used 1.9 vCPU-hours."]}}